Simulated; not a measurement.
{"formula": "Ba2Zn2Sb2O", "space_group": "P6_3/mmc", "property": "spin–orbit splittings at the band edges", "method": {"name": "r²SCAN with spin–orbit coupling", "program": "dft", "known_error": "In our tests on 11 semiconductors with no atom heavier than tellurium, r²SCAN's split-off energies were typically 5% under the measured ones (in Carrier and Wei, arXiv:cond-mat/0403409), while its gaps are usually too narrow, and its spin splittings have had only one test against measurement (Sakano et al., arXiv:1205.3005)."}, "notes": ["The bands, and so the gap, were made self-consistent with spin–orbit coupling, with no atom moved.", "The crystal has an inversion, which with time reversal keeps every level twofold, so no band's spins are split.", "The remaining notes are on the crystal's structure and ground state.", "The gap of an oxide of Zn, Cd, In or tetravalent Sn in r²SCAN+rVV10 is often half the real one.", "With spin–orbit coupling a gap in r²SCAN+rVV10 is usually too narrow, so it needn't be nearer the real one than the gap without."], "structure": {"cell": {"a": 4.578, "c": 20.086}, "sites": [["Ba", "2a", 0, 0, 0], ["Ba", "2b", 0, 0, 0.25], ["Zn", "4f", "1/3", "2/3", 0.1493], ["Sb", "4f", "1/3", "2/3", 0.6134], ["O", "2c", "1/3", "2/3", 0.25]], "relaxed_in": "r²SCAN+rVV10", "starting_structure": "a calculated one from the Open Quantum Materials Database"}, "values": {"r²SCAN_gap_without_the_coupling_eV": 0.84, "r²SCAN_gap_with_the_coupling_eV": 0.65, "valence_top_at": "Γ", "conduction_bottom_at": "M", "valence_spin_splitting_meV": 0, "valence_spin_splitting_coefficient_α_eV_Å": 0, "conduction_spin_splitting_meV": 0, "conduction_spin_splitting_coefficient_α_eV_Å": 0}, "ground_state": {"method": "r²SCAN+rVV10", "program": "dft", "energy_above_hull_meV_per_atom": 0, "magnetic_order": "none"}, "notes_on_the_results": {"notes": ["Without the coupling, neither edge is a threefold level that lies clear of the other bands, so no split-off energy is given."]}, "run_times": {"this_property": ["r²SCAN single point, 2 runs (14 atoms): 13 s (50 k-points) and 23 s (128 k-points) on 4 vCPUs (AMD EPYC).", "r²SCAN single point with band energies (14 atoms, 98 k-points, bands at 52 k-points): 10 s on 16 vCPUs (AMD EPYC).", "r²SCAN single point with band energies (14 atoms, 98 k-points, bands at 8 k-points): 19 s on 4 vCPUs (AMD EPYC).", "r²SCAN+SOC single point with band energies (14 atoms, 72 k-points, with a search for the band edges over many further k-points): 18 s on 16 vCPUs (AMD EPYC).", "Together these used 11 vCPU-minutes."]}}